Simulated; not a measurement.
{"formula": "ZnIn7", "space_group": "Fm-3m", "property": "electric field gradients and quadrupole couplings", "method": {"name": "r²SCAN", "program": "dft", "known_error": "In our tests on 74 crystals, 83 quadrupole couplings of various elements lay typically 10% from the measured ones, and within 25% four times in five, though small ones can be far off."}, "notes": ["The gradients are for atoms at rest. Vzz is the tensor's principal value of largest size. A coupling is the size of eQVzz/h, for the isotope's tabulated quadrupole moment Q (Stone, IAEA, INDC(NDS)-0833, 2021). A site's number counts its element's sites in the structure's order.", "Spin–orbit coupling is left out, which can move the gradients at and beside In. In our tests it moved some heavy elements' by next to nothing, and Bi's in Bi₂Se₃ by over half."], "caution": "Some of these results are doubtful; see the notes after them.", "values": {"sites": {"Zn": {"Vzz_1e21_V_per_m2": 0.0}, "In1": {"Vzz_1e21_V_per_m2": 0.0}, "In2": {"Vzz_1e21_V_per_m2": 0.96, "asymmetry": 0.59, "Vzz_axis": "along ⟨110⟩ (towards a neighbouring Zn)", "isotope": "115In", "quadrupole_coupling_size_MHz": 17.9, "highest_NQR_line_MHz": 2.9}}}, "structure": {"cell": {"a": 9.283}, "sites": [["Zn", "4a", 0, 0, 0], ["In", "4b", 0.5, 0.5, 0.5], ["In", "24d", 0, 0.25, 0.25]], "relaxed_in": "r²SCAN", "starting_structure": "a calculated one from the Alexandria database"}, "ground_state": {"method": "r²SCAN", "program": "dft", "energy_above_hull_meV_per_atom": 63, "magnetic_order": "none"}, "notes_on_the_results": {"notes": ["By Löwdin's projections, In2's p orbital along the axis of Vzz holds 0.68 electrons, and the two across it 0.57 each on average. These counts move charge from anions to cations, so they compare only between sites with like neighbours, and to about 0.03 electron. In our tests an imbalance of under 0.2 electron followed the gradient poorly."]}, "run_times": {"this_property": ["r²SCAN single point with electric field gradients, 2 runs (8 atoms): 19 s (1,024 k-points) and 25 s (2,000 k-points) on 4 vCPUs (AMD EPYC).", "r²SCAN single point (8 atoms, 432 k-points): 13 s on 4 vCPUs (AMD EPYC).", "Together these used 3.8 vCPU-minutes."]}}